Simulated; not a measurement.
{"material": "amorphous SiO₂/largely crystalline HfO₂ with an oxide layer of 50% Mg and 50% Rb", "family": "dipole layers between amorphous silica and largely crystalline hafnia", "design": {"dopant": "Rb", "codopant": "Mg", "share": 50}, "added_cations_1e14_per_cm2": {"Mg": 3.63, "Rb": 3.63}, "method": "Learned potentials made this structure. NEP89 quenched the two films, and PET-MAD relaxed them, and then, with every mass set to 25 u, melted the middle of the stack at 5000 K, held it at 3200 K for 4.5 ps, cooled it to 1400 K in 9 ps and then to 100 K, and relaxed it. r²SCAN at 500 eV (PAW, Γ point, dipole correction) then relaxed it for up to 12 steps, towards 0.12 eV/Å. Atoms tagged 0 stayed where the potentials put them, and those tagged 2 moved as one body. The undoped stacks' and crystalline oxides' values were calculated beforehand in the DFT code, with the same PAW files. A threshold shift is the vacuum step of a blank, which is the same stack with a layer of HfO₂, less this stack's.", "check_against_measurements": "This method missed its check: for six elements, differences between mean shifts were 0.32 V off, where 0.25 was allowed and predicting no change gives 0.44. That supports a large change's direction, and not its size. The other quantities are unchecked. No measured shift was compared for Rb.", "limits": "There is no silicon channel, gate metal or fixed charge, and the layer was put at the interface by hand. The potentials have no explicit long-range electrostatics. PET-MAD's energies favour large dipoles more than r²SCAN's do, so it probably exaggerates differences between layers. The slab's free faces can set its gap. The melt's height is fixed by an assumed volume for each oxide, which the added thickness mostly repeats.", "note": "This is one small glass. Its step scatters from glass to glass by 0.6 to 1.2 V, depending on the layer, so only the mean of many is a prediction. A state's shares are as the DFT code divides it among the atoms, and another division would give other shares.", "zero_of_the_shifts": "The blank only adds HfO₂ to HfO₂, which should shift nothing, yet its vacuum step lies 0.26 ± 0.05 V from that of the stack with no layer, for an unknown cause. So the zero of these shifts is unsure by about that much, and those from the blank were mostly more negative than the measured ones.", "threshold_shift_of_all_cells_V": {"mean": -1.329, "standard_error": 0.092, "cells": 126, "mean_from_the_stack_with_no_layer": -1.071}, "r2SCAN": {"vacuum_step_hafnia_less_silica_eV": -1.073, "slab_gap_eV": 3.65, "highest_filled_state_shares": {"Si": 0.06, "O": 0.94, "Hf": 0.0, "Mg": 0.0, "Rb": 0.0}, "lowest_empty_state_shares": {"Si": 0.01, "O": 0.43, "Hf": 0.51, "Mg": 0.01, "Rb": 0.03}, "threshold_shift_V": -0.543, "largest_force_left_eV_per_angstrom": 0.085, "dopants": {"Mg": {"effective_coordination_number": 3.86, "oxygen_bond_angstrom": 1.976, "share_of_its_oxygens_on_Si": 0.08, "share_of_its_oxygens_on_Hf": 0.83}, "Rb": {"effective_coordination_number": 5.62, "oxygen_bond_angstrom": 2.906, "share_of_its_oxygens_on_Si": 0.64, "share_of_its_oxygens_on_Hf": 0.45}}, "Si_O_Si_bridges": 46, "oxygens_on_one_Si": 4, "O_O_bonds": 0}, "structure_from_the_learned_potentials": {"cell_angstrom": [10.5, 10.5, 29.0], "elements": "Si O Si O O O O O O Si O O O O Si Si O Si O Si O O O O Si O Si Si O O Si O O Si Si Si O O O Si O Si O O O Si Si Si Si O O O O O O O O O O O Si Si O O Si O O Si O O O O Hf O O O O O O O O O O O Hf Hf Hf O Hf O O O O O Hf Hf O O Hf O Hf O O O Hf O O O O Hf Hf O O Hf O O O O Hf Hf O O Hf Hf O O Hf O O Hf O O O Hf Hf O O O Hf O Hf O Hf O O Mg Mg Rb O O Rb O Mg Mg O Rb Rb O", "tags": "11101010110010101110000110000110000010011010110111100110111000100001110011112122211211121222111221212222121122212221211121121112211112211221222211111111111111", "positions_angstrom": [[5.222, 10.122, 12.855], [10.244, 0.827, 10.358], [2.709, 9.099, 11.596], [9.895, 1.526, 6.316], [6.103, 3.003, 12.427], [2.95, 8.216, 5.593], [3.984, 9.046, 12.668], [3.954, 6.67, 9.018], [8.412, 1.698, 12.079], [8.933, 0.405, 11.21], [7.539, 0.433, 5.547], [5.524, 9.154, 5.518], [1.701, 7.789, 11.856], [8.316, 4.594, 7.959], [8.107, 8.543, 12.999], [4.426, 3.384, 8.841], [3.487, 2.266, 12.61], [7.26, 4.413, 9.139], [1.743, 2.283, 10.718], [0.412, 2.685, 6.858], [1.203, 8.597, 7.505], [1.874, 0.763, 8.483], [1.94, 2.366, 6.442], [7.612, 5.685, 10.12], [8.525, 5.858, 11.461], [10.326, 4.081, 6.294], [7.068, 9.426, 5.989], [8.041, 10.284, 8.588], [0.317, 2.795, 8.487], [5.653, 8.318, 10.202], [1.976, 1.649, 12.22], [9.375, 7.399, 7.539], [2.1, 6.208, 7.088], [9.219, 7.242, 5.921], [4.06, 9.236, 6.248], [2.875, 1.327, 7.293], [1.042, 1.984, 13.421], [3.12, 4.274, 8.513], [8.546, 5.795, 5.596], [7.607, 3.078, 11.771], [6.573, 9.217, 13.179], [1.636, 7.568, 6.315], [7.926, 7.194, 12.137], [5.764, 4.244, 8.488], [7.5, 3.151, 10.151], [4.85, 2.197, 11.748], [8.265, 1.59, 6.424], [4.408, 8.254, 9.282], [0.768, 7.01, 10.728], [4.556, 2.961, 10.377], [7.819, 10.346, 10.176], [0.289, 7.352, 5.388], [3.415, 0.221, 6.249], [10.131, 6.075, 11.42], [3.104, 8.978, 10.064], [9.588, 9.929, 8.252], [8.278, 4.466, 12.305], [5.29, 0.636, 11.585], [9.074, 9.686, 12.311], [7.849, 1.303, 8.003], [10.303, 8.498, 8.302], [2.657, 5.803, 8.562], [1.562, 6.013, 9.748], [7.112, 9.356, 7.621], [8.732, 4.411, 6.415], [4.313, 8.902, 7.799], [8.168, 8.371, 5.387], [0.896, 1.637, 9.495], [2.024, 0.001, 12.008], [10.492, 8.132, 9.863], [4.19, 2.051, 7.939], [7.878, 3.098, 5.922], [6.298, 8.542, 15.435], [3.9, 8.134, 19.034], [9.865, 6.441, 17.748], [0.646, 0.654, 20.003], [0.715, 4.257, 23.612], [3.893, 2.956, 19.238], [4.216, 4.257, 23.612], [0.716, 9.506, 23.613], [9.468, 1.848, 21.603], [4.25, 0.557, 19.983], [5.772, 6.802, 14.74], [7.716, 9.505, 23.612], [7.694, 10.112, 17.915], [4.418, 4.522, 18.12], [5.86, 7.23, 19.421], [4.217, 9.506, 23.612], [2.41, 6.861, 19.489], [5.967, 9.823, 21.792], [5.964, 1.85, 21.603], [9.467, 9.823, 21.792], [8.952, 9.134, 19.034], [0.204, 4.065, 16.18], [5.948, 1.635, 15.719], [2.465, 8.355, 23.183], [4.213, 7.066, 23.55], [1.084, 8.237, 19.21], [9.467, 3.106, 23.185], [4.882, 3.662, 16.298], [4.217, 5.691, 22.082], [7.718, 4.256, 23.613], [7.719, 7.064, 23.553], [4.218, 1.816, 23.559], [9.769, 7.471, 19.477], [2.466, 4.575, 21.794], [2.732, 0.47, 17.786], [9.139, 3.71, 18.486], [9.467, 4.57, 21.79], [5.967, 3.106, 23.186], [9.467, 8.355, 23.184], [7.673, 1.047, 19.797], [0.716, 7.064, 23.556], [4.218, 0.444, 22.087], [2.46, 7.101, 21.599], [4.309, 5.807, 19.972], [0.717, 1.815, 23.558], [7.501, 8.198, 16.962], [0.476, 4.668, 17.982], [4.346, 9.853, 18.17], [2.468, 1.853, 21.604], [4.638, 9.163, 16.339], [9.616, 1.871, 19.288], [2.466, 3.108, 23.187], [5.776, 1.029, 17.742], [0.679, 5.748, 19.978], [2.375, 1.549, 19.407], [5.968, 4.573, 21.794], [5.967, 7.099, 21.6], [5.812, 2.017, 19.539], [7.707, 6.33, 19.819], [1.013, 2.902, 18.86], [6.171, 9.181, 19.006], [7.718, 0.441, 22.085], [0.716, 5.693, 22.083], [2.498, 5.419, 17.941], [6.285, 3.757, 18.834], [7.716, 1.814, 23.555], [0.718, 0.443, 22.086], [9.175, 1.029, 17.582], [7.719, 5.69, 22.083], [9.47, 7.098, 21.601], [5.966, 8.356, 23.182], [2.468, 9.827, 21.795], [5.688, 6.093, 17.754], [6.091, 5.252, 15.796], [8.84, 3.544, 16.255], [5.15, 6.37, 11.974], [7.467, 2.628, 15.253], [7.13, 10.497, 15.88], [2.247, 4.223, 14.518], [5.046, 0.544, 14.185], [8.763, 6.923, 16.168], [7.69, 5.045, 18.316], [7.905, 5.21, 16.342], [9.523, 0.783, 14.723], [2.31, 10.127, 15.159], [8.517, 8.176, 14.499]]}, "structure_after_r2SCAN": {"cell_angstrom": [10.5, 10.5, 29.0], "elements": "Si O Si O O O O O O Si O O O O Si Si O Si O Si O O O O Si O Si Si O O Si O O Si Si Si O O O Si O Si O O O Si Si Si Si O O O O O O O O O O O Si Si O O Si O O Si O O O O Hf O O O O O O O O O O O Hf Hf Hf O Hf O O O O O Hf Hf O O Hf O Hf O O O Hf O O O O Hf Hf O O Hf O O O O Hf Hf O O Hf Hf O O Hf O O Hf O O O Hf Hf O O O Hf O Hf O Hf O O Mg Mg Rb O O Rb O Mg Mg O Rb Rb O", "tags": "11101010110010101110000110000110000010011010110111100110111000100001110011112122211211121222111221212222121122212221211121121112211112211221222211111111111111", "positions_angstrom": [[5.182, 10.069, 12.806], [10.242, 0.796, 10.359], [2.688, 9.059, 11.567], [9.895, 1.526, 6.316], [6.088, 2.958, 12.409], [2.95, 8.216, 5.593], [3.961, 8.977, 12.625], [3.954, 6.67, 9.018], [8.406, 1.675, 12.072], [8.932, 0.376, 11.218], [7.539, 0.433, 5.547], [5.524, 9.154, 5.518], [1.675, 7.762, 11.838], [8.316, 4.594, 7.959], [8.069, 8.514, 13.011], [4.426, 3.384, 8.841], [3.462, 2.239, 12.597], [7.259, 4.403, 9.138], [1.714, 2.28, 10.724], [0.412, 2.685, 6.858], [1.203, 8.597, 7.505], [1.874, 0.763, 8.483], [1.94, 2.366, 6.442], [7.59, 5.673, 10.124], [8.504, 5.835, 11.464], [10.326, 4.081, 6.294], [7.068, 9.426, 5.989], [8.041, 10.284, 8.588], [0.317, 2.795, 8.487], [5.65, 8.327, 10.195], [1.955, 1.615, 12.209], [9.375, 7.399, 7.539], [2.1, 6.208, 7.088], [9.219, 7.242, 5.921], [4.06, 9.236, 6.248], [2.875, 1.327, 7.293], [1.008, 1.883, 13.418], [3.12, 4.274, 8.513], [8.546, 5.795, 5.596], [7.594, 3.048, 11.761], [6.531, 9.176, 13.141], [1.636, 7.568, 6.315], [7.909, 7.166, 12.14], [5.764, 4.244, 8.488], [7.497, 3.135, 10.14], [4.825, 2.166, 11.733], [8.265, 1.59, 6.424], [4.406, 8.248, 9.276], [0.742, 6.986, 10.715], [4.538, 2.957, 10.375], [7.818, 10.333, 10.174], [0.289, 7.352, 5.388], [3.415, 0.221, 6.249], [10.111, 6.047, 11.401], [3.085, 8.946, 10.035], [9.588, 9.929, 8.252], [8.264, 4.437, 12.3], [5.248, 0.601, 11.552], [9.051, 9.656, 12.328], [7.849, 1.303, 8.003], [10.303, 8.498, 8.302], [2.657, 5.803, 8.562], [1.55, 6.001, 9.734], [7.112, 9.356, 7.621], [8.732, 4.411, 6.415], [4.313, 8.902, 7.799], [8.168, 8.371, 5.387], [0.885, 1.628, 9.495], [2.029, -0.025, 11.953], [10.478, 8.12, 9.858], [4.19, 2.051, 7.939], [7.878, 3.098, 5.922], [6.142, 8.453, 15.39], [3.682, 7.956, 18.932], [9.69, 6.308, 17.728], [0.428, 0.508, 19.993], [0.493, 4.104, 23.602], [3.681, 2.787, 19.213], [3.995, 4.104, 23.602], [0.494, 9.353, 23.602], [9.246, 1.694, 21.593], [4.032, 0.381, 19.962], [5.657, 6.701, 14.693], [7.494, 9.352, 23.602], [7.5, 9.965, 17.92], [4.215, 4.361, 18.116], [5.645, 7.078, 19.407], [3.996, 9.352, 23.602], [2.207, 6.704, 19.484], [5.745, 9.67, 21.782], [5.743, 1.696, 21.593], [9.246, 9.669, 21.782], [8.759, 8.966, 18.994], [0.029, 3.887, 16.188], [5.802, 1.518, 15.718], [2.244, 8.202, 23.173], [3.991, 6.912, 23.54], [0.872, 8.08, 19.283], [9.246, 2.953, 23.175], [4.703, 3.522, 16.288], [3.995, 5.537, 22.072], [7.497, 4.103, 23.603], [7.497, 6.911, 23.543], [3.996, 1.662, 23.549], [9.56, 7.307, 19.471], [2.244, 4.421, 21.784], [2.526, 0.321, 17.754], [8.935, 3.587, 18.502], [9.246, 4.417, 21.78], [5.745, 2.952, 23.176], [9.246, 8.201, 23.174], [7.457, 0.877, 19.796], [0.495, 6.911, 23.546], [3.996, 0.29, 22.077], [2.239, 6.948, 21.589], [4.093, 5.653, 19.962], [0.496, 1.662, 23.548], [7.273, 8.044, 16.934], [0.282, 4.516, 17.983], [4.144, 9.704, 18.134], [2.247, 1.7, 21.594], [4.481, 9.062, 16.29], [9.407, 1.744, 19.305], [2.245, 2.954, 23.177], [5.576, 0.88, 17.725], [0.473, 5.576, 19.965], [2.158, 1.383, 19.389], [5.746, 4.42, 21.784], [5.746, 6.945, 21.59], [5.593, 1.849, 19.53], [7.492, 6.18, 19.808], [0.805, 2.742, 18.85], [5.956, 9.022, 18.991], [7.496, 0.287, 22.075], [0.494, 5.539, 22.073], [2.301, 5.264, 17.925], [6.074, 3.591, 18.854], [7.495, 1.661, 23.544], [0.496, 0.29, 22.076], [8.95, 0.921, 17.599], [7.497, 5.536, 22.073], [9.248, 6.945, 21.591], [5.745, 8.202, 23.172], [2.246, 9.673, 21.785], [5.496, 5.925, 17.752], [5.91, 5.148, 15.787], [8.654, 3.405, 16.291], [5.127, 6.301, 11.929], [7.308, 2.501, 15.245], [6.987, 10.375, 15.878], [2.138, 4.095, 14.598], [4.957, 0.463, 14.143], [8.566, 6.782, 16.168], [7.457, 4.888, 18.316], [7.715, 5.068, 16.347], [9.435, 0.729, 14.784], [2.207, 10.063, 15.051], [8.444, 8.129, 14.514]]}, "run_times": ["melt and quench of 2 cells with the learned potential PET-MAD, 64 runs (158 atoms): 4,064 to 5,571 s each on 4 vCPUs (AMD EPYC).", "r²SCAN relaxation, 126 runs (158 atoms): 115 to 1,168 s each on 16 vCPUs (AMD EPYC, Intel Xeon).", "HSE06 single point, 4 runs (158 atoms): 514 to 966 s each on 16 vCPUs (AMD EPYC, Intel Xeon)."]}